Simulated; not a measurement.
{"formula": "Sr(OH)2·H2O", "space_group": "Pmc2_1", "property": "orbital make-up of the electronic states", "method": {"name": "r²SCAN+rVV10, with Löwdin's projections of the states", "program": "our DFT code", "known_error": "In our tests on 61 crystals, our DFT code and VASP agreed within 0.05 eV on a centre and 1 point on a share nine times in ten, but another choice of orbitals often changes a share by 10 to 60% of itself, and typically moves a centre by 0.1 eV, or by 0.3 for an early metal's d and 0.7 for a metal's p."}, "notes": ["Our DFT code projects the states on free atoms' orbitals, made orthogonal by Löwdin's method, and our own script averages over energy, so counts and shares are approximate.", "A shell's centre is the mean energy of the middle 80% of its filled states, over all its element's atoms, and its marks are the means around their 10% and 90% points. Its count includes its share of the bonds, so a formally empty shell has one too.", "What a shell has below the lowest energy that is counted, as in the 2s bands of N, O and F, is left out, so its count can be short.", "Energies are from the valence-band top, and states are counted down to −12 eV. A shell may have gaps between its marks, so its centre is a mean and needn't be a level. Weight in a distant band can pull a mark far out, and the centre too.", "The shares of the highest filled and the lowest empty state are means over any states that are degenerate with them. Those within 0.3 eV can differ, since a flatter band nearby can outweigh that state.", "The empty d shell of Sr is projected on for the shares, and not for the counts.", "The d shell of Sr is wide enough to take in part of the neighbours' states, so its weight in the filled states can be too high.", "The remaining notes are on the crystal's structure and ground state.", "The gap in r²SCAN+rVV10 is typically 20 to 30% too narrow, by our tests."], "caution": "Some of these results are doubtful; see the notes after them.", "structure": {"cell": {"a": 3.646, "b": 6.117, "c": 6.578}, "sites": [["Sr", "2a", 0, 0.1317, 0], ["O", "2a", 0, 0.2837, 0.3767], ["O", "2b", 0.5, 0.0632, 0.7162], ["O", "2b", 0.5, 0.4426, 0.011], ["H", "2b", 0.5, 0.2029, 0.648], ["H", "2b", 0.5, 0.4696, 0.1556], ["H", "4c", 0.2091, 0.3766, 0.4245]], "relaxed_in": "r²SCAN+rVV10", "starting_structure": "a calculated one from the Materials Project"}, "values": {"filled_shells": {"O 2p": {"electrons_per_atom": 5.1, "centre_eV": -2.06, "lower_mark_eV": -5.6, "upper_mark_eV": -0.4}, "H 1s": {"electrons_per_atom": 0.3, "centre_eV": -5.35, "lower_mark_eV": -7.1, "upper_mark_eV": -3.6}}, "shares_within_0.3_eV_of_the_valence_band_top_percent": {"O 2p": 94, "Sr 4d": 3, "the rest": 3}, "shares_within_0.3_eV_of_the_conduction_band_bottom_percent": {"H 1s": 22, "O 2p": 8, "Sr 4d": 6, "the rest": 64}, "shares_of_the_highest_filled_state_percent": {"O 2p": 97, "Sr 4d": 1, "the rest": 3}, "shares_of_the_lowest_empty_state_percent": {"H 1s": 21, "O 2p": 6, "Sr 4d": 5, "the rest": 67}}, "ground_state": {"method": "r²SCAN+rVV10", "program": "our DFT code", "energy_above_hull_meV_per_atom": 0, "magnetic_order": "none"}, "notes_on_the_results": {"notes": ["The rest of the states lies in shells that aren't named, such as most elements' outer s, or in no orbital, as between the atoms. At the conduction-band bottom it is so large that the named shells are a poor description. Most metals' empty p shells aren't projected on, so their neighbours' counts and shares take in part of that weight.", "The remaining notes are on the crystal's structure and ground state.", "Learned potentials relaxed some other structures of this formula and put them higher, and DFT didn't calculate them, so one may still be lower."]}, "run_times": {"this_property": ["Our DFT code, r²SCAN+rVV10 single point with density of states, 2 runs (16 atoms, 112 k-points, 1,215-point k-mesh for the density of states): 15 to 17 s each on 16 vCPUs (AMD EPYC).", "Of these, the runs added for the analysis of the shells (methods run: r²SCAN+rVV10) used 4.5 vCPU-minutes.", "Of these, the runs added for the analysis of the band edges (methods run: r²SCAN+rVV10) used 4.0 vCPU-minutes.", "A calculation may also rest on runs that weren't added for it."]}}